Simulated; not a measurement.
{"subject": "Diffusion of one Bi adatom on Ni(100)", "series": ["Adatoms on Ni(100), in which the adatom changes", "Bi adatoms on metals' fcc (100) faces, in which the substrate's metal changes"], "substrate": "The cell has Ni₈₀ and one adatom, in 10.05 × 10.05 Å at 90°, and is 23.0 Å high. It was cut from the fcc crystal (a = 3.554 Å in RPBE), with close-packed rows along x, and its lowest 32 atoms are held. In RPBE the slab's moments of over 0.3 μB are all parallel. The clean slab was relaxed in each semilocal method, also from one random shake, which found nothing lower by over 0.02 eV. No other reconstruction was tried, whatever the real face does.", "method": {"RPBE": "Plane-wave PAW in the DFT code, with a cutoff of 420 eV (the middle of a smooth one), 3 × 3 k-points centred on Γ, Gaussian smearing of 0.15 eV extrapolated to zero, and a dipole correction. Spin is collinear, with a free moment. Each site and saddle is converged to 0.03 eV/Å on DFT's own forces, and each saddle's DFT curvature along its path is negative or nearly zero, unless a doubt says otherwise. Forces had an SCF tolerance of 1e-6 eV an atom, which is looser than the default. Each energy had the default, and the program's search for lower electronic states. In a magnetic slab that search keeps the order of the slab's moments.", "r²SCAN+rVV10": "Converged in the same way at its own lattice constant (-2.5%), with a cutoff of 510 eV. Its points began at RPBE's, and it had no search of its own for other sites or paths.", "search": "The learned potential PET-OMat-S v1.0.0 and then PET-MAD-S v1.6.0, corrected to this case's 19 RPBE points, proposed the structures. From 5 unlike places it found 1 site and traced 1 path between sites, and 2 exchanges with one surface atom, of which DFT followed the lowest if it came within about 0.6 eV of the hops. Every energy here is DFT's, but which sites a saddle joins, and the stability of each point in other directions, rest on that corrected potential. An exchange that DFT didn't follow can still end far below the adatom's lowest site.", "left_out": "The energies have no zero-point or thermal part, and no spin–orbit coupling. The cell is neutral, and the surface has no defects but those named."}, "known_errors": ["Against 87 measured barriers on flat faces, mostly of metals, r²SCAN+rVV10's median error is 26% (0.08 eV), more often too high than too low, which misses our mark of 20%. Between cases that share an adatom or a substrate and differ by over 0.1 eV, it has the right order in 169 of 186 pairs, with a mean error of 47% of the mean difference. The measurements have errors too, and those of different laboratories sometimes differ severalfold. On the 67 that all three have, the median errors are 25% in r²SCAN+rVV10, 26% in PBEsol and 19% in RPBE.", "Against 26 measured adsorption energies of metal atoms, nearly all on metals, r²SCAN+rVV10's median error is 26% (0.53 eV; always guessing the measured median gives 15%), and it binds too strongly in 21. That misses our mark of 10%.", "A harder search from other starts, begun on another potential, was made for 24 random cases of this sort. It changed none of 31 barriers by over 0.03 eV, and 2 more had a value in only one of the searches. Rearranged structures are only met by chance, and it met one over 0.1 eV below the usual search's lowest in 1 of those cases. In one its lowest site was 1.6 eV (20%) higher.", "In 15 random cases on flat metals, two more layers with a finer k-mesh and more vacuum changed barriers by a mean of 0.01 eV (2% of their mean size) and at most 0.03 eV, and adsorption energies by a mean of 0.04 eV (1% or less of their mean size) and at most 0.14 eV. In 1 case the larger cell gave no barrier. In one more the two cells' lowest sites were unlike structures, 2.8 eV apart.", "In 11 random cases on flat metals, a wider cell changed barriers by a mean of 0.01 eV (3% of their mean size) and at most 0.07 eV, and adsorption energies by a mean of 0.04 eV (1% of their mean size) and at most 0.11 eV. In one more the two cells' lowest sites were unlike structures, 1.1 eV apart."], "meanings": "An adsorption energy is from the clean slab and the free atom, and is negative where the atom binds. A barrier for hopping is the highest saddle on the lowest route that was found from the adatom's lowest site to a copy of it, less that site's energy. A structure counts as rearranged, and not as a site, if an atom of the slab has left its place, or if the adatom lies over 2 Å below where it would touch the slab from above (by covalent radii).", "energies_eV": {"barrier for hopping, in the easiest direction": {"RPBE": 0.579, "r²SCAN+rVV10": 0.651}, "adsorption energy": {"RPBE": -3.586, "r²SCAN+rVV10": -4.3}}, "rates_per_second": {"about": "At 25, 100, 250 and 400 °C, for crossing one copy of that saddle from the site that its barrier counts from, by transition-state theory with no tunnelling or recrossing. Every method takes RPBE's prefactors, which treat the adatom alone, on a held slab, as a quantum harmonic oscillator. The prefactors haven't been checked against measurements, and an error of 0.1 eV in a barrier changes a rate 49-fold at 25 °C and 5.6-fold at 400 °C.", "hopping, in the easiest direction": {"prefactor": "1.6e12, 1.6e12, 1.6e12, 1.6e12 (from vibrations of 1.8, 1.8 and 3.3 THz at the site, and 1.9 and 3.6 THz across the saddle)", "RPBE": "2.6e2, 2.4e4, 4.2e6, 7.4e7", "r²SCAN+rVV10": "1.6e1, 2.6e3, 8.6e5, 2.1e7"}}, "routes_in_RPBE": {"barrier for hopping, in the easiest direction": "Routes of this height span the whole plane. On the corrected potential one of them has 1 move, of 2.5 Å, and advances by (0.0, 2.5) Å."}, "sites_and_saddles_in_RPBE": {"lowest site": {"place": "a fourfold hollow", "nearest_neighbours_A": "4 Ni at 2.65", "height_over_the_clean_slab's_outermost_atom_A": 1.96, "most_displaced_atom_of_the_slab": "Ni, by 0.05 Å", "adatom's_Bader_charge_e": 0.23, "adatom's_Hirshfeld_moment_muB_along_the_top_layer's": -0.05, "change_in_the_work_function_eV": -0.26, "atoms_around_the_adatom_A": "Bi 0.00 0.00 0.00; Ni -1.28 -1.28 -1.93; Ni 1.28 1.28 -1.93; Ni 1.28 -1.28 -1.93; Ni -1.28 1.28 -1.93; Ni 0.00 0.00 -3.67"}, "saddle of the hop": {"energy_over_the_lowest_site_eV": 0.579, "place": "a bridge", "nearest_neighbours_A": "2 Ni at 2.50", "height_over_the_clean_slab's_outermost_atom_A": 2.09, "most_displaced_atom_of_the_slab": "Ni, by 0.08 Å", "adatom's_Bader_charge_e": 0.25, "adatom's_Hirshfeld_moment_muB_along_the_top_layer's": -0.02, "change_in_the_work_function_eV": -0.31, "adatom's_rough_share_of_the_motion_along_the_path": 0.94, "atoms_around_the_adatom_A": "Bi 0.00 0.00 0.00; Ni -1.32 0.00 -2.12; Ni 1.32 0.00 -2.12; Ni 1.26 -2.49 -2.05; Ni -1.26 -2.49 -2.05; Ni 1.26 2.49 -2.05; Ni -1.26 2.49 -2.05; Ni 0.00 -1.26 -3.82; Ni 0.00 1.27 -3.82"}}, "clean_surface": {"work_function_eV": {"RPBE": 4.72, "r²SCAN+rVV10": 5.06}, "top_layer's_d_band_centre_from_the_Fermi_level_eV": {"RPBE": {"Ni": -1.35}}, "largest_Hirshfeld_moment_of_an_atom_muB": {"RPBE": 0.75, "r²SCAN+rVV10": 0.79}}, "free_atom": {"moment_muB": {"RPBE": 3.0, "r²SCAN+rVV10": 3.0}}, "run_times": ["r²SCAN+rVV10 relaxation of a bulk metal in the DFT code (1 atoms): 9 s on 8 vCPUs (AMD EPYC).", "r²SCAN+rVV10 relaxation of a clean slab (80 atoms): 512 s on 16 vCPUs (AMD EPYC).", "RPBE relaxation of a bulk metal in the DFT code (1 atoms): 8 s on 8 vCPUs (AMD EPYC).", "RPBE relaxation of a clean slab, 2 runs (80 atoms): 27 to 224 s each on 16 vCPUs (AMD EPYC).", "search for sites and paths on the learned potential PET-OMat-S v1.0.0 (81 atoms): 70 s on 8 vCPUs (Intel Xeon).", "RPBE single points that steer the search in the DFT code, 2 runs (81 atoms): 14 to 18 s each on one H100.", "search for sites and paths on the learned potential PET-OMat-S v1.0.0, corrected to the DFT points so far (81 atoms): 167 s on 8 vCPUs (Intel Xeon).", "RPBE points that settle a minimum, and its search for lower states, in the DFT code (81 atoms): 82 s on one H100.", "RPBE points that settle a saddle, and its search for lower states, in the DFT code (81 atoms): 34 s on one H100.", "search for sites and paths on the learned potential PET-MAD-S v1.6.0, corrected to the DFT points so far (81 atoms): 160 s on 8 vCPUs (Intel Xeon).", "RPBE single point of a clean slab, with the search for lower states, in the DFT code (80 atoms): 217 s on 16 vCPUs (AMD EPYC).", "RPBE states of a free atom in the DFT code (1 atoms): 14 s on 8 vCPUs (AMD EPYC).", "RPBE single points for the adatom's vibrations in the DFT code, 2 runs (81 atoms): 32 to 33 s each on one H100.", "r²SCAN+rVV10 single point of a clean slab, with the search for lower states, in the DFT code (80 atoms): 424 s on 16 vCPUs (AMD EPYC).", "r²SCAN+rVV10 states of a free atom in the DFT code (1 atoms): 66 s on 8 vCPUs (AMD EPYC).", "r²SCAN+rVV10 points that settle a minimum, and its search for lower states, in the DFT code (81 atoms): 46 s on one H100.", "r²SCAN+rVV10 points that settle a saddle, and its search for lower states, in the DFT code (81 atoms): 50 s on one H100."]}